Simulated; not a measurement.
{"formula": "Tm6CoBi2", "space_group": "P-62m", "property": "surface energy and work function", "of": {"face": "(1 0 -1 0)", "termination": "Tm, with Bi at 0.40 Å beneath it as cut"}, "method": {"name": "r²SCAN+rVV10 on a slab", "program": "our DFT code", "known_error": "In our r²SCAN tests on four faces of Fe and Ni, work functions were 0.25 to 1.0 eV too low, and Fe's mean surface energy matched measurement; other magnets' are untested."}, "notes": ["The slab was started in the crystal's magnetic order, and no other was tried at the face.", "The surface stress is rough: in our test on one face of a metal, it went from 0.8 to 1.9 N/m with the mesh and the thickness.", "The moments are sizes, for each element's outermost atoms, however deep those lie. Each is within a sphere whose radius is about 0.4 of its atom's shortest bond, so a change in that bond at the face changes the value by that alone.", "The cut breaks 18.1 Tm–Bi (3.20 to 3.23 Å) and 12.1 Tm–Tm (3.67 Å) bonds per nm², for the two new faces together.", "The slab is bare and stoichiometric. A learned potential (PET-OMat) chose its cut and starting positions, from which r²SCAN+rVV10 relaxed it. A reconstruction may have been missed, and no other thickness was tried.", "The values leave out spin–orbit coupling.", "The remaining notes are on the crystal's structure and ground state.", "Tm is calculated as trivalent, with its 4f electrons held in the core, so their moment and levels are left out. Its PAW file is pslibrary's, regenerated with an added f projector that was set by agreement with VASP.", "r²SCAN puts the magnetic metals Cr, Fe and Co too low in energy beside many of their compounds, so one that has been made can seem unstable, most of all where that element is among its competing phases.", "The ground state's values with spin–orbit coupling are our DFT code's without it, plus the changes that VASP finds in r²SCAN, since our DFT code can't add it with our PAW files that hold 4f electrons in the core.", "r²SCAN+rVV10 can give a metal moments that are too large, or that the real one lacks, and can choose the wrong order."], "structure": {"cell": {"a": 8.149, "c": 4.06}, "sites": [["Tm", "3f", 0.3906, 0, 0], ["Tm", "3g", 0.766, 0, 0.5], ["Co", "1a", 0, 0, 0], ["Bi", "2d", "1/3", "2/3", 0.5]], "relaxed_in": "r²SCAN+rVV10", "starting_structure": "a calculated one from the Materials Project", "slab": {"atoms": 18, "thickness_A": 14.1, "surface_cell": {"a": 4.06, "b": 8.15, "gamma": 90.0}}}, "values": {"surface_energy_J_per_m2": 1.09, "work_function_eV": 3.38, "tensile_surface_stress_averaged_over_directions_N_per_m": 0.3, "outer_atoms_move_out_from_slab_middle_A": {"Tm": -0.25}, "moment_within_spheres_of_topmost_atoms_μB": {"Co": 0.72}, "their_moment_within_spheres_in_the_crystal_μB": {"Co": 1.14}}, "ground_state": {"method": "r²SCAN+rVV10", "program": "our DFT code", "energy_above_hull_meV_per_atom": 8, "magnetic_order_without_4f_moments": "ferromagnetic"}, "notes_on_the_results": {"notes": ["The remaining notes are on the crystal's structure and ground state.", "Its lanthanide's own metal may have a lower magnetic order or stacking than we have counted, which could raise the energy above the hull slightly."]}, "run_times": {"this_property": ["The learned potential PET-OMat, first guess at the structure, which DFT may not use (9 atoms): 6 s on 4 vCPUs (AMD EPYC).", "The learned potential PET-OMat, screening and relaxations of candidate slabs, 3 runs (at most 96 atoms): from 27 s (1 face) to 2.2 min (9 faces) on 16 vCPUs (AMD EPYC), summing to 3.9 min.", "Our DFT code, r²SCAN+rVV10 relaxation in a fixed cell, 4 runs (spin-polarised, cell with vacuum): from 3.1 min (18 atoms, 45 k-points, 6 steps) to 5.6 min (27 atoms, 25 k-points, 7 steps) on 16 vCPUs (Intel Xeon), summing to 19 min.", "Our DFT code, r²SCAN+rVV10 single point, 6 runs (spin-polarised): from 76 s (9 atoms, 784 k-points) to 24 min (27 atoms, 56 k-points, cell with vacuum) on 16 vCPUs (Intel Xeon), summing to 46 min.", "Together these used 18 vCPU-hours.", "These runs were for 3 cuts of its faces together."]}}